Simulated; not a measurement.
{"formula": "Ba4PdCu3", "space_group": "Pmm2", "property": "optical response and colour of a metal", "method": {"name": "r²SCAN", "program": "dft", "known_error": "In our tests on 21 metals, its reflectance near 633 nm missed the measured one by 4 percentage points in the median, but by 19 to 28 in copper, TiN and AuAl₂, and in an earlier test by 38 in VN."}, "notes": ["The spectrum is that of independent particles, without local fields or spin–orbit coupling. The free electrons' damping isn't calculated, but taken as 0.1 eV. The transitions between bands are smeared by 0.1 eV, and their lifetimes, which would smooth peaks and dips, are left out.", "A reflectance is a flat surface's at normal incidence, and the colour is that of its mirror reflection in daylight. They and ε are means over polarisations. The film is free-standing and has that mean ε, and the sunlight is AM1.5G. The sphere is far smaller than the wavelength, and a value for a range is a mean over photon energy.", "r²SCAN puts the filled d bands of Cu too high, so any transitions from them begin too low, in a true metal by some tenths of an eV.", "The lowest plasmon is taken as the first energy at which ε₁ rises through zero with an ε₂ under 2, or under 5 if that zero is sharp. The strongest peak of energy loss can lie far higher."], "structure": {"cell": {"a": 4.536, "b": 4.545, "c": 12.572}, "sites": [["Ba", "1a", 0, 0, 0], ["Ba", "1b", 0, 0.5, 0.2768], ["Ba", "1c", 0.5, 0, 0.5144], ["Ba", "1d", 0.5, 0.5, 0.7788], ["Pd", "1a", 0, 0, 0.7009], ["Cu", "1b", 0, 0.5, 0.5923], ["Cu", "1c", 0.5, 0, 0.1824], ["Cu", "1d", 0.5, 0.5, 0.0929]], "relaxed_in": "r²SCAN", "starting_structure": "a calculated one from the Alexandria database"}, "values": {"unscreened_plasma_energy_of_free_electrons_eV": 3.05, "least_unscreened_plasma_energy_over_polarisations_eV": 2.14, "polarisation_of_plasmon_and_onset": "along b", "lowest_plasmon_eV": 6.05, "interband_onset_eV": null, "reflectance_percent": {"450 nm": 42, "550 nm": 45, "633 nm": 51, "650 nm": 52}, "permittivity_at_633_nm": {"ε1": -3.9, "ε2": 11}, "interband_ε2": {"0.5 eV": 28, "0.75 eV": 20, "1 eV": 21, "1.25 eV": 19, "1.5 eV": 18, "2 eV": 10, "3 eV": 8.3, "5 eV": 2.8}, "plasmonic_quality_−ε1/ε2_at_633_nm": 0.35, "colour_CIELAB": {"L*": 74, "a*": 3, "b*": 4, "C*": 5}, "sunlight_absorbed_by_an_opaque_piece_percent": 47, "daylight_through_a_10_nm_film_percent": 43, "width_of_hyperbolic_range_eV": 0.0, "absorption_of_a_small_sphere_in_water_um2_per_um3": {"400 to 700 nm": 27, "700 to 1350 nm": 8.3}, "mean_interband_ε2_from_800_to_2500_nm": 21}, "ground_state": {"method": "r²SCAN", "program": "dft", "energy_above_hull_meV_per_atom": 54, "magnetic_order": "none"}, "notes_on_the_results": {"notes": ["The free electrons' plasma energy is 3.05 eV (3.2 along a, 3.6 along b and 2.1 along c). The plasmon is given for light polarised along b, where the crystal conducts best. With the transitions between bands, the lowest plasmon lies at 6.05 eV, where that polarisation's ε₁ rises through zero and ε₂, with the free electrons' part, is 1.3. By axis, the lowest plasmons are: none under 8 eV (a zero at 1.23 eV is too damped) along a, 6.05 eV along b and 6.56 eV (a zero at 0.74 eV is too damped) along c.", "For light polarised along b, the ε₂ of the transitions between bands is already over 1 at 0.3 eV, the lowest energy that is looked at, so no onset is given. A clear window, in which it stays under 1 just above the plasmon, is looked for only where the plasmon lies under 5 eV.", "At 633 nm, by axis, ε is −2.1 + 10i along a, −7.8 + 14i along b and −1.7 + 9.3i along c. Depending on the polarisation, it reflects 47% along a, 61% along b and 45% along c, a contrast of 16 points.", "The absorption of a small sphere of it in water has no strong, clear peak between 0.5 and 5 eV, but rises to 119 μm² per μm³ by 5 eV. The sphere's plasmon needs ε₁ near −3.5 and a small ε₂.", "From 6.06 eV to 8 eV, the highest that is looked at, ε₁ is negative for one polarisation and positive for another, and that is the widest of several such stretches. But to count as hyperbolic it has to be larger in size than ε₂ in both, and no such range is 0.05 eV wide. Within that stretch it comes nearest at 7.00 eV, where ε is −0.24 + 1.7i along a, 0.28 + 1.6i along b and 0.03 + 1.7i along c."]}, "run_times": {"this_property": ["r²SCAN single point with independent-particle optics (8 atoms, 240 k-points, 120-point k-mesh for the optics, 155 bands, k·p interpolation between the k-points): 2.7 min on 4 vCPUs (AMD EPYC)."]}}